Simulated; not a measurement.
{"molecule": "MgCl(OH)", "what": "The cross section and rate for the ionisation of chloro(hydroxo)magnesium by electrons, with its polarisability, in the gas", "formula": "HClMgO", "ligands": {"OH": "hydroxo"}, "about": "Each species is calculated as one molecule in vacuum, in its lowest form found. Molecules are chosen to fill series, and some have never been made.", "series": ["The ions of MCl(OH), in the gas", "The ions of Mg(OH)X, in the gas", "The ions of MgClX, in the gas", "The ions of MgCl₂₋ₙ(OH)ₙ, in the gas"], "method": {"structure": "The lowest form found of the neutral, a singlet, from starts that the learned potential OrbMol-v2 proposed. It was relaxed in ωB97X-D3(BJ), in PySCF.", "cross_section": "The binary-encounter-Bethe (BEB) model of Kim and Rudd (Phys. Rev. A 50, 3954), a formula with no fitted constant, on the binding and kinetic energies of Hartree–Fock orbitals from PySCF 2.15.1. Those are in def2-TZVP. The level with the largest share (58%) of the orbital that ωB97X-D3(BJ)'s ion lacks is moved to ωB97M-V's vertical ionisation energy, as is any that lies above that, and the others keep Hartree–Fock's energies, which are often too deep. The rates depend strongly on those levels, so they're rougher than the peak. It's the total over all the ions that a collision gives, but leaves out excitation followed by autoionisation. Orbitals of like energies are listed together. Atoms beyond Ne have that basis uncontracted, and SBKJC core potentials, after Huo and Kim (Chem. Phys. Lett. 319, 576). Ionisation from those cores is left out.", "on_G₀W₀'s_levels": "The same sum, on ωB97X-D3(BJ)'s orbitals in that basis, with their binding energies from PySCF's G₀W₀ (density-fitted, by analytic continuation), and with no level moved. Each estimates a band of the photoelectron spectrum, without spin–orbit coupling, though beyond about 20 eV a real band often breaks up into satellites. Levels that DFT puts deeper than 40 eV only keep DFT's energies, and are marked so. A level's make-up is Löwdin's, in the free atoms' orbitals.", "dipole_and_polarisability": "ωB97M-V without its VV10 term, in PySCF, with all electrons in x2c-TZVPPall and diffuse functions. The polarisability is the electronic part alone, from the dipole in small static fields."}, "checks_against_measurements": ["On 13 measured peak cross sections of main-group molecules (etchants, CO2 and halides of Si, Ga, Ge and Sn), BEB on Hartree–Fock's levels is off by a mean of 1.54 Å² (20.6%), and it misses the limits that were set beforehand (20% in values, 50% in their differences, and 85% of those with the right sign). Its mean signed error is -9.8%, and its largest is 3.71 Å². Its differences between related molecules are 38% off, and 10 of the 11 that are clearly not zero have the right sign. On those 13, BEB on G₀W₀'s levels is off by 22.7%, and misses the limits too. On 7 more (alcohols, oxides of nitrogen and C2H2), which are too few to judge, the two are off by 12.5% and 20.6%, or 16.1% and 19.5% with a rough value for SiMe4.", "The rates, and the cross sections away from the peak, aren't checked.", "On 240 measured photoelectron bands up to 20 eV, of 50 small closed-shell molecules with no metal (matched in order), G₀W₀ is off by a mean of 0.24 eV (1.6%) and at most 1.0 eV, which passes the limit of 3% that was set beforehand. On 58 measured first bands of closed shells, many with heavy atoms, G₀W₀ is off by a mean of 0.15 eV (1.3%) and at most 0.5 eV, which passes the limit of 3% that was set beforehand. Radicals' aren't checked.", "On 16 measured polarisabilities (of hydrides, halides, three metallocenes and OsO4), ωB97M-V is off by a mean of 0.31 Å³ (3.6%), which passes the limit of 6% that was set beforehand, as do its trends. It had no case like this one, so this counts as unchecked."], "vertical_ionisation_energy_eV": {"ωB97M-V": 11.17, "PBE0-D3(BJ)": 10.64, "r²SCAN-D4": 10.36, "B2GP-PLYP-D3(BJ)": 11.27, "CCSD(T)": 11.31}, "Hartree–Fock_orbitals_[binding_eV,kinetic_eV,electrons]": [[12.0, 22.1, 4], [12.6, 55.1, 4, "moved to the ionisation energy"], [13.1, 21.6, 2], [17.6, 50.2, 2], [28.3, 14.3, 2], [34.1, 72.8, 2], [557.9, 794.4, 2]], "BEB_cross_section_Å²": {"12 eV": 0.121, "15 eV": 1.35, "20 eV": 3.28, "30 eV": 5.67, "50 eV": 7.5, "70 eV": 7.82, "100 eV": 7.52, "200 eV": 5.89, "500 eV": 3.42, "1000 eV": 2.07}, "its_peak": {"eV": 70, "Å²": 7.82}, "BEB_rate_coefficient_for_Maxwellian_electrons_m³_per_s": {"kT = 2 eV": {"value": 1.7e-16, "with_the_methods'_highest_and_lowest_ionisation_energies": [1.7e-16, 2.2e-16]}, "kT = 3 eV": {"value": 1.6e-15, "with_the_methods'_highest_and_lowest_ionisation_energies": [1.6e-15, 1.9e-15]}, "kT = 5 eV": {"value": 1.1e-14, "with_the_methods'_highest_and_lowest_ionisation_energies": [1.1e-14, 1.2e-14]}, "kT = 10 eV": {"value": 5.7e-14, "with_the_methods'_highest_and_lowest_ionisation_energies": [5.7e-14, 6.2e-14]}}, "on_G₀W₀'s_levels": {"G₀W₀_levels_[binding_eV,kinetic_eV,electrons,make-up]": [[11.4, 54.7, 4, "94% O 2p"], [11.6, 23.1, 4, "94% Cl 3p"], [12.7, 21.8, 2, "92% Cl 3p"], [16.6, 51.3, 2, "76% O 2p"], [24.1, 14.4, 2, "95% Cl 3s"], [29.7, 73.5, 2, "78% O 2s"], [521.5, 793.9, 2, "100% O 1s", "DFT's"]], "BEB_cross_section_Å²": {"12 eV": 0.169, "15 eV": 1.48, "20 eV": 3.47, "30 eV": 5.99, "50 eV": 7.9, "70 eV": 8.21, "100 eV": 7.88, "200 eV": 6.14, "500 eV": 3.56, "1000 eV": 2.15}, "its_peak": {"eV": 69, "Å²": 8.21}, "BEB_rate_coefficient_for_Maxwellian_electrons_m³_per_s": {"kT = 2 eV": 1.9e-16, "kT = 3 eV": 1.8e-15, "kT = 5 eV": 1.2e-14, "kT = 10 eV": 6.1e-14}, "agreement": "Its first level, at 11.36 eV, is 2% above ωB97M-V's vertical ionisation energy without its spin–orbit shift. Its peak is 5% above that on Hartree–Fock's levels, and its rate at kT = 3 eV is 8% above theirs."}, "in_ωB97M-V": {"dipole_moment_D": 1.99, "mean_polarisability_Å³": 5.83}, "atoms_in_ωB97X-D3(BJ)_Å": "Mg 0.000 0.000 0.000; Cl -0.745 -0.545 -1.971; O 0.591 0.446 1.589; H 0.948 0.649 2.443", "run_times": ["ωB97X-D3(BJ) relaxations of a neutral species, with its vibrations, and its single points in four functionals and with spin–orbit coupling, and its ions at that structure, its Hartree–Fock orbitals and its dipole in small fields, in PySCF (4 atoms): 134 s on 4 vCPUs (AMD EPYC).", "ωB97X-D3(BJ) single points of a neutral and its cation, with the neutral's Hartree–Fock orbitals and G0W0 levels, in PySCF (4 atoms): 20 s on 4 vCPUs (AMD EPYC)."]}